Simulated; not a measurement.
{"material": "rutile TiO₂ with 2 Nd for Ti and 1 O vacancy in 8 formula units, in the lowest arrangement found, stress-free", "wanted": "its permittivity, soft modes and gap, as a capacitor's dielectric", "series": ["rutile TiO₂ with 2 M for Ti and 1 O vacancy in 8 formula units, in the lowest arrangement found, stress-free: M changes", "rutile TiO₂ with n times 2 Nd for Ti and 1 O vacancy, in the lowest arrangement found, stress-free: the share changes"], "method": "Plane-wave PAW DFT in VASP 6.6.1 (a patched build, r10 and r13), at 0 K and without spin, in a neutral periodic cell, Ti₆Nd₂O₁₅. It has a cutoff of 600 eV, mostly the GW potentials, a correction for Pulay stress, and 16 k-points, moved a quarter of a step off Γ. The 4f shell of Nd is held in the core. The learned potential PET-MAD relaxed all 16 distinct arrangements of the added and missing atoms. It then searched for distortions from 190 shaken starts, and PBEsol relaxed its lowest 4 minima and went on from the lowest. The arrangements had two searches, of which the second and longer favoured symmetric ones, and replaced the first only if PBEsol put it 3 meV per formula unit lower. As the cell repeats, its added Nd atoms form endless rows of sites under 4.7 Å apart, with the arrangement that is lowest in r²SCAN+rVV10 and the LDA. Each functional relaxed the atoms and the lattice itself, and went on downhill wherever a vibration at Γ was unstable, alone or with a strain, whose stiffness was taken from the learned potential. So only distortions with this cell's period were tried. PBEsol had put 2 other forms of the rutile cell, with up to 9.8% less volume, within 37 meV per formula unit of its own, so r²SCAN+rVV10 and the LDA then relaxed them too. Since the functionals then had different forms of the rutile cell, PBEsol relaxed another functional's form too. That gave no minimum of this phase over 0.5 meV per formula unit below the one that each functional already had, which may be such a form itself. Each functional's values are for the lowest minimum of this phase that it reached, to within 0.5 meV per formula unit, and any force constants that it takes from PBEsol are for PBEsol's own relaxation of that form or of its start. Force constants are by central differences: along all 66 directions in PBEsol, and along the soft and polar ones (20 in r²SCAN+rVV10 and 27 in the LDA) in the others, with PBEsol's between the rest. Optical permittivities and Born charges are by perturbation theory, which VASP doesn't have for meta-GGAs. So each permittivity that is labelled r²SCAN+rVV10 has that functional's structure and forces, but PBEsol's optical part and Born charges on that structure. For fields of 1 MV/cm, the atoms are relaxed at fixed strain under the field's forces on their zero-field Born charges, with the symmetry that the field leaves. Gaps are on a finer mesh through Γ. A hybrid's is for the r²SCAN+rVV10 structure, as PBEsol's gap there plus the hybrid's change from it on a coarse mesh. The dielectric-dependent hybrid is PBE0 with its share of exact exchange set to 1 over PBEsol's mean optical permittivity there.", "definitions": "Permittivities are relative and at fixed strain, for one domain with classical ions at 0 K, and have no part from moving walls, hopping defects or carriers. a, b and c are the conventional axes of the ideal rutile structure, as this cell deforms them. Where it shears them, values along a, b and c are along the three perpendicular directions that lie nearest to them. A mean is a third of the trace. A numerical range is for every force constant being 0.1 eV/Å² stiffer or softer, and a permittivity is given as over a value where a direction that carries a dipole is too flat to resolve. The permittivity between two fields is the change in electric displacement over the change in field, each applied to the relaxed cell. An axis's soft mode is the lowest transverse vibration that gives at least a tenth of the ions' permittivity along it, or else the one that gives most. Where several give about a tenth, a slight change in the forces can change which that is. A negative frequency is an imaginary one. A polar distortion is one that allows a polarisation which the ions on their ideal sites wouldn't, and may be only a dopant's off-centring. Shifts are from the nearest ideal sites, less the anions' mean shift. Their polarisation has no part from the electrons, and includes that of the atoms that move around a dopant or vacancy, which isn't ferroelectricity. Space groups hold within 0.012 Å, and coordinations are Hoppe's effective ones. A cell's framework is the bonds of the cations on Ti's sites, up to 1.3 times each one's mean length. The cell counts as its phase while it keeps most of the ideal framework's bonds, gains few others, and keeps roughly its shape, so it may be tilted, distorted, or rebuilt around a dopant.", "known_errors": ["Against measurements, where the first method is judged by marks that were set beforehand. In these checks alone, a cell with any polar distortion counts as having a 1/ε of 0, since none of the measured crystals is ferroelectric.", "1/ε of rutile, anatase, SnO₂ and GeO₂ at room temperature, in r²SCAN+rVV10, PBEsol and the LDA: 7 values are off by a mean 27%, 31% and 21%, or with signs −23%, −31% and −19% (mark 20%). That misses.", "1/ε of rutile, titanates and BaZrO₃ under 50 K, in r²SCAN+rVV10, PBEsol and the LDA: 6 values are off by a mean 32%, 49% and 31%, or with signs −27%, −49% and −2.7% (mark 20%). That misses.", "1/ε between undoped oxides or their axes, in r²SCAN+rVV10, PBEsol and the LDA: 20 changes are off by 23%, 24% and 26% of their mean size (mark 50%); the sign is right in 20, 20 and 20 of 20 (mark 80%). That passes. Scored again afterwards, with each polar cell's own permittivity: 20 changes are off by 24%, 26% and 26% of their mean size; the sign is right in 20, 19 and 20 of 20.", "1/ε with doping or alloying, in rutile, perovskites and MgO, where Al in rutile has only a sign, in r²SCAN+rVV10, PBEsol and the LDA: 7 changes are off by 132%, 122% and 136% of their mean size (mark 50%); the sign is right in 8, 5 and 7 of 10 (mark 80%). That misses. Scored again afterwards, with each polar cell's own permittivity: 7 changes are off by 62%, 72% and 63% of their mean size; the sign is right in 8, 6 and 7 of 10.", "SrTiO₃'s permittivity between ±1 MV/cm at room temperature, from a fit that is probably extrapolated, and which of two directions in rutile a field lowers more, in r²SCAN+rVV10, PBEsol and the LDA: 1 value is off by 39%, 54% and 17%, or with signs 39%, 54% and 17% (mark 30%); the sign is right in 1, 1 and 1 of 1 (mark 100%). That misses.", "Undoped oxides' soft modes at room temperature, in r²SCAN+rVV10, PBEsol and the LDA: 11 values are off by a mean 17%, 27% and 15%, or with signs −14%, −27% and −9% (mark 15%). That misses.", "Undoped oxides' lattice constants at room temperature, in r²SCAN+rVV10, PBEsol and the LDA: 12 values are off by a mean 0.2%, 0.3% and 1.2%, or with signs −0.2%, −0.3% and −1.2% (mark 0.5%). That passes.", "Undoped oxides' optical permittivity, which for the first method is PBEsol's on its structure, in r²SCAN+rVV10, PBEsol and the LDA: 7 values are off by a mean 15%, 16% and 15%, or with signs 15%, 16% and 15% (mark 10%). That misses.", "Undoped oxides' gaps, mostly optical ones, in HSE06, the dielectric-dependent hybrid, r²SCAN+rVV10, PBEsol and the LDA: 18 values are off by a mean 8%, 6%, 29%, 42% and 40%, or with signs −2.6%, 3.0%, −29%, −42% and −40% (mark 10%); 11 changes are off by 38%, 20%, 38%, 48% and 43% of their mean size (mark 50%); the sign is right in 10, 11, 10, 9 and 10 of 11 (mark 80%). That passes.", "Undoped rutile TiO₂ is much too soft here. Its permittivity in r²SCAN+rVV10 is about 270 along a and 440 along c, against a measured 90 and 167 at room temperature, and 115 and 251 at 4 K (Samara and Peercy). So it probably turns polar too readily with strain or dopants. In PBEsol even the stress-free crystal distorts, by its vibration at (½, ½, ¼), which the real one doesn't.", "A ferroelectric cell's permittivity is that of one frozen domain. So a dopant or strain that makes it more polar can lower it here, and yet raise it at room temperature, by bringing the Curie point nearer. No such permittivity has a check against measurements.", "A finer k-mesh moved a soft mode's force constant by up to 0.1 eV/Å² in rutile, anatase and SrTiO₃, which is about 3% of a permittivity of 100, and 30% of one of 1,000. Equivalent axes can differ by as much. Four cases were repeated whole on finer meshes, which moved their gaps by under 1%.", "In the first 63 repeats in Quantum ESPRESSO, with other potentials, PBEsol's 1/ε differed by a median 3%. Soft crystals differed more: KTaO₃'s permittivity was about 330 here and 2,500 there, and BaO's 109 and 75.", "A doped cell is one arrangement, and not an average over them. So the arrangement, and the cell's shape, can decide the sign of a change, and of a trend with the share.", "The learned potential slightly favours polar forms. Of the first 135 cells that were searched again from another seed, two ended lower, by 1 and 4 meV per formula unit. "], "doubts": ["Some of these results are doubtful; see the notes after them."], "static_permittivity_along_a_b_c": {"r²SCAN+rVV10": [31.6, 28.6, 32.3], "PBEsol": [23.1, 22.2, 31.7], "LDA": [40.8, 33.5, 33.8]}, "mean_static_permittivity": {"r²SCAN+rVV10": 30.8, "PBEsol": 25.7, "LDA": 36.0}, "principal_static_permittivities": {"r²SCAN+rVV10": [24.1, 29.8, 38.5], "PBEsol": [12.3, 31.6, 33.2], "LDA": [27.4, 33.6, 47.0]}, "optical_permittivity_along_a_b_c": {"PBEsol on the r²SCAN+rVV10 structure": [5.61, 5.77, 6.23], "PBEsol": [5.03, 4.95, 5.49], "LDA": [5.8, 6.04, 6.36]}, "along each form's most polarisable axis (c in r²SCAN+rVV10; c in PBEsol; a in the LDA)": {"static_permittivity's_numerical_range": {"r²SCAN+rVV10": [31.8, 32.9], "PBEsol": [31.1, 32.5], "LDA": [39.1, 42.7]}, "permittivity_between_fields_of_±1_MV_per_cm": {"r²SCAN+rVV10": 32.3, "PBEsol": 31.6, "LDA": 41.1}, "polarisation_gained_in_each_field_uC_per_cm2": {"r²SCAN+rVV10": [2.76, 2.79], "PBEsol": [2.66, 2.76], "LDA": [3.72, 3.39]}, "energy_stored_in_each_field_J_per_cm3": {"r²SCAN+rVV10": [1.38, 1.39], "PBEsol": [1.31, 1.37], "LDA": [1.9, 1.67]}}, "soft_mode_along_a_b_c_per_cm": {"r²SCAN+rVV10": [82, 242, 204], "PBEsol": [237, 186, 125], "LDA": [76, 203, 133]}, "its_share_of_the_ions'_permittivity": {"r²SCAN+rVV10": [0.16, 0.19, 0.1], "PBEsol": [0.18, 0.11, 0.14], "LDA": [0.23, 0.08, 0.14]}, "the_cell's_lowest_and_highest_optical_vibration_per_cm": {"PBEsol": [94, 837]}, "gap_eV": {"r²SCAN+rVV10": 2.91, "PBEsol": 2.63, "LDA": 2.51, "HSE06": 4.1, "dielectric-dependent hybrid": 4.1}, "dielectric-dependent_hybrid's_share_of_exact_exchange": 0.17, "space_group": {"r²SCAN+rVV10": "P1, with a polar distortion", "PBEsol": "P1, with a polar distortion", "LDA": "P1, with a polar distortion"}, "a_b_c_A": {"r²SCAN+rVV10": [4.441, 4.98, 3.076], "PBEsol": [5.074, 5.078, 3.027], "LDA": [4.271, 4.986, 3.047]}, "angles_deg": {"r²SCAN+rVV10": [87.8, 90.2, 93.0], "PBEsol": [86.9, 86.7, 77.1], "LDA": [87.9, 89.7, 92.8]}, "volume_per_formula_unit_A3": {"r²SCAN+rVV10": 33.94, "PBEsol": 37.91, "LDA": 32.38}, "mean_polar_shift_of_Ti_along_a_b_c_A": {"r²SCAN+rVV10": [-0.044, 0.102, 0.148], "PBEsol": [0.032, 0.044, 0.02], "LDA": [-0.018, 0.095, 0.156]}, "polarisation_of_the_ions'_shifts_by_formal_charges_uC_per_cm2": {"r²SCAN+rVV10": 30.9, "PBEsol": 6.1, "LDA": 36.8}, "what_explains_them_in_r²SCAN+rVV10": {"by_element": {"Ti": {"mean_bond_A": 1.909, "shortest_bond_A": 1.751, "coordination": 4.8, "largest_shift_A": 0.46, "mean_PBEsol_born_charge_along_a_b_c_e": [4.87, 5.02, 5.78]}, "Nd": {"mean_bond_A": 2.385, "shortest_bond_A": 2.233, "coordination": 6.3, "largest_shift_A": 0.76, "mean_PBEsol_born_charge_along_a_b_c_e": [4.3, 4.51, 4.17]}, "O": {"largest_shift_A": 0.76, "mean_PBEsol_born_charge_along_a_b_c_e": [-2.52, -2.61, -2.87]}}, "framework's_bonds": {"ideal": 45, "lost": 0, "new": 5}, "cations_on_the_sites_beside_each_anion_vacancy": ["Nd Ti Ti"], "valence_edge": {"over_the_mean_potential_at_the_oxygen_cores_eV": 122.35, "elements'_shares": {"O": 0.95}}, "conduction_edge": {"over_the_mean_potential_at_the_oxygen_cores_eV": 125.26, "elements'_shares": {"Ti": 0.87, "O": 0.1}}}, "changes": {"from": "rutile TiO₂, stress-free", "1000 over the mean static permittivity": {"r²SCAN+rVV10": 29.3, "PBEsol": 36.8, "LDA": 23.7, "methods_agree_on_the_sign": "yes"}, "the permittivity between fields of ±1 MV/cm along the most polarisable axis": {"r²SCAN+rVV10": -271.7, "PBEsol": -383.4, "LDA": -230.9, "methods_agree_on_the_sign": "yes"}, "the gap, in eV": {"r²SCAN+rVV10": 0.7, "PBEsol": 0.76, "LDA": 0.67, "HSE06": 0.7, "dielectric-dependent hybrid": 1.1, "methods_agree_on_the_sign": "yes"}}, "r²SCAN+rVV10_structure": {"cell_A": [[4.325, 4.851, 0.08], [4.553, -5.106, -0.097], [-4.433, 0.005, -6.142]], "fractional_positions": {"Ti": "0.3680 0.8265 0.7537; 0.1443 0.5998 0.2711; 0.2380 0.1866 0.4590; 0.5975 0.1574 0.2278; 0.9734 0.0077 0.9817; 0.5029 0.4361 0.9620", "Nd": "0.9564 0.4537 0.7549; 0.7469 0.8384 0.4707", "O": "0.3482 0.1610 0.7362; 0.3550 0.5464 0.7555; 0.0589 0.6986 0.5129; 0.4306 0.7850 0.5228; 0.1477 0.3246 0.2681; 0.1051 0.9158 0.2429; 0.3095 0.5847 0.1008; 0.9303 0.1426 0.8155; 0.8199 0.7382 0.7524; 0.5394 0.2041 0.4679; 0.9044 0.1646 0.4343; 0.6167 0.4176 0.2343; 0.2877 0.9663 0.9897; 0.6792 0.0045 0.0030; 0.8149 0.5200 0.0324"}}, "notes_on_the_results": {"doubts": ["The rutile cell ends in another form in PBEsol than in r²SCAN+rVV10 and the LDA, so their values are for different structures, in which some distances differ by about 0.8 Å or more, even at one volume.", "The rutile cell is partly rebuilt, since in r²SCAN+rVV10 and the LDA its framework has 5 bonds that the ideal phase lacks.", "The rutile cell is partly rebuilt, since in PBEsol its framework has 2 bonds that the ideal phase lacks.", "The functionals end in different forms of the rutile cell, whose framework's bonds number 50 in r²SCAN+rVV10, 44 in PBEsol and 50 in the LDA.", "The functionals differ more than twofold on the polarisation of its ions' shifts, so their static permittivities are for different states.", "In r²SCAN+rVV10 and the LDA the cell is polar, so its permittivity may be a frozen ferroelectric's, and far from that at room temperature."]}, "run_times": ["a search with the learned potential PET-MAD, 4 runs (23 atoms): 122 to 259 s each on 16 vCPUs (AMD EPYC).", "a search with the learned potential PET-MAD, 4 runs (23 atoms): 189 to 338 s each on 32 vCPUs (AMD EPYC).", "PBEsol relaxation in VASP, 18 runs (23 atoms): 91 to 1,223 s each on 16 vCPUs (AMD EPYC, Intel Xeon).", "PBEsol forces on displaced atoms in VASP, 25 runs (23 atoms): 651 to 1,767 s each on 16 vCPUs (AMD EPYC, Intel Xeon).", "r²SCAN+rVV10 relaxation in VASP, 14 runs (23 atoms): 481 to 1,538 s each on 16 vCPUs (AMD EPYC, Intel Xeon).", "PBEsol permittivity and Born charges by perturbation theory in VASP, 4 runs (23 atoms): 663 to 1,242 s each on 16 vCPUs (AMD EPYC, Intel Xeon).", "r²SCAN+rVV10 forces on displaced atoms in VASP, 31 runs (23 atoms): 563 to 1,610 s each on 16 vCPUs (AMD EPYC, Intel Xeon).", "LDA relaxation in VASP, 9 runs (23 atoms): 89 to 678 s each on 16 vCPUs (AMD EPYC, Intel Xeon).", "LDA forces on displaced atoms in VASP, 19 runs (23 atoms): 87 to 1,195 s each on 16 vCPUs (AMD EPYC, Intel Xeon).", "r²SCAN+rVV10 relaxation under constant forces in VASP, 2 runs (23 atoms): 1,156 to 1,669 s each on 16 vCPUs (AMD EPYC).", "r²SCAN+rVV10 levels on a fine mesh in VASP (23 atoms): 404 s on 16 vCPUs (AMD EPYC).", "PBEsol relaxation under constant forces in VASP, 2 runs (23 atoms): 266 to 382 s each on 16 vCPUs (AMD EPYC, Intel Xeon).", "PBEsol levels on a fine mesh in VASP, 7 runs (23 atoms): 187 to 357 s each on 16 vCPUs (AMD EPYC, Intel Xeon).", "LDA permittivity and Born charges by perturbation theory in VASP (23 atoms): 974 s on 16 vCPUs (Intel Xeon).", "LDA relaxation under constant forces in VASP, 2 runs (23 atoms): 226 to 359 s each on 16 vCPUs (AMD EPYC, Intel Xeon).", "LDA levels on a fine mesh in VASP (23 atoms): 207 s on 16 vCPUs (AMD EPYC).", "HSE06 single point in VASP, 6 runs (23 atoms): 453 to 1,113 s each on 32 vCPUs (AMD EPYC, Intel Xeon).", "dielectric-dependent hybrid single point in VASP (23 atoms): 433 s on 32 vCPUs (Intel Xeon).", "a relaxation with the learned potential PET-MAD, 3 runs (23 atoms): 32 to 61 s each on 8 vCPUs (Intel Xeon)."]}